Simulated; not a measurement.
{"material": "R-3m Bi(0001) on Fm-3m InTe(111)", "family": "joints between two conductors", "design": {"substrate": "InTe", "film": "Bi", "fit": 1}, "method": "One abrupt interface between two stoichiometric slabs in vacuum, at 0 K, with the film strained to the substrate. Indices are on the axes of each space group's standard setting. Each crystal was relaxed beforehand in r²SCAN+rVV10 in VASP. The learned potential PET-MAD ranked its faces and endings, and with D3 chose the arrangement, and but for magnetic metals and some other magnets set the film's thinning and inner displacements and each slab's far face, which DFT holds as they are. r²SCAN+rVV10 in our DFT code (PAW, 480 eV, dipole correction) relaxed up to 6 Å on each side of the interface, and the same atoms of each slab alone, for up to three pairs of endings. The values are those of the pair with the highest work of separation less the cost of its two cuts, which is the potential's less what the bare slabs gain in DFT.", "check_against_measurements": {"summary": "The works were compared with published values for 30 pairs. The 6 pairs of solid elements, whose values rest on estimated surface energies, were 0.27 J/m² off (root mean square), but the 24 of a metal on a carbide, nitride or boride, mostly measured as liquid drops and then raised by 28% (the median by which the solid metals' calculated surface energies exceed their liquids' measured surface tensions), were 1.3 J/m² too high on average, and their differences hardly beat predicting none (1.15 against 1.26 J/m²). The work functions of 41 faces, nearly all of elements, were 0.31 eV off, and 0.11 eV too low on average. Works between other compounds, and the distance, are unchecked. About a fifth of the library was added after this comparison: most of its magnets, ordered alloys and semimetals, every crystal of over 24 atoms, and those with Pr, Nd or a noble gas.", "properties": {"work of separation": {"bar": "missed, with an error in a change of 1.18 J/m², against a bar of 0.45 and 1.44 for predicting no change", "least_change_taken_as_resolved": "1.45 J/m²"}, "contact potential": {"bar": "missed, with an error in a change of 0.41 eV, against a bar of 0.30 and 0.82 for predicting no change", "least_change_taken_as_resolved": "0.45 eV"}}}, "warnings": ["Nothing tests how far the two crystals would react in time, or whether this interface could be grown. Other faces, endings or oxygen contents can give very different values."], "caution": "Some of these results are doubtful; see the notes after them.", "substrate": {"formula": "InTe", "space_group": "Fm-3m", "lattice_lengths_A": [6.197, 6.197, 6.197], "face": "(111)", "cells_in_the_ending": 1, "outer_planes_before_relaxing": "In, Te at 1.8 Å", "on_the_relaxed_bare_face": "each element's outermost atom lies at a depth of 0.0 Å for In and 1.9 Å for Te", "bare_work_function_eV": 4.08}, "film": {"formula": "Bi", "space_group": "R-3m", "lattice_lengths_A": [4.524, 4.524, 12.052], "face": "(0001)", "cells_in_the_ending": 1, "outer_planes_before_relaxing": "Bi, Bi at 1.6 Å", "note": "The lattice lengths are the unstrained crystal's, and the bare levels the strained film's.", "bare_work_function_eV": 3.88}, "fit": "1 cell of Bi(0001) on 1 of InTe(111), with [11-20] along [10-1], in 16.6 Å² and 14 atoms; the film is strained by −3.1% and −3.1% in the plane and +4.9% along its normal", "values": {"work_of_separation_J_per_m2": 0.66, "shortest_distance_across_A": 3.29, "contact_potential_eV": -0.19}, "standard_errors": {}, "definitions": {"work_of_separation_J_per_m2": "The energy to part the interface into two relaxed slabs, with the film still strained.", "shortest_distance_across_A": "The shortest distance between an atom of the substrate and one of the film.", "contact_potential_eV": "The film's work function less the substrate's, on the bare faces that join."}, "search": ["the learned potential PET-MAD, with D3's dispersion, relaxed 32 placings of 2 pairs of endings, and has a work of separation of 0.67 J/m² for this one", "InTe ends, before relaxing and in one cell of its face, in In, Te at 1.8 Å", "Bi ends, before relaxing and in one cell of its face, in Bi, Bi at 1.6 Å"], "other_endings": ["in the same DFT with InTe ending in Te, In at 1.8 Å, which ranks 0.18 J/m² behind: contact potential −1.13 eV and work of separation 0.48 J/m², with a bare work function of 5.01 eV for InTe and Bi–Te nearest across (its joined cell's furthest atom, of Te, moved 0.22 Å)"], "bonding": "shortest distance across 3.29 Å (Bi–In, the film's atom first); contacts within 1.17 times their covalent radii and 0.7 Å of both atoms' shortest: Bi–In 18.0 per nm² at 3.29–3.31 Å", "structure": {"cell_A": [[4.382, 0.0, 0.0], [-2.191, 3.795, 0.0], [0.0, 0.0, 38.4]], "symbols": "Te In Te In Te In Te In Bi Bi Bi Bi Bi Bi", "substrate_atoms": 8, "positions_from_the_learned_potential_A": [[2.19, 1.25, 6.86], [2.19, 3.78, 8.24], [-0.0, 2.53, 10.33], [2.19, 1.27, 12.0], [0.0, 0.0, 13.79], [0.0, 2.52, 15.58], [2.19, 1.26, 17.45], [2.19, 3.79, 19.17], [4.37, 0.01, 31.54], [2.18, 1.27, 29.87], [-0.0, 2.53, 27.24], [4.38, 0.0, 25.57], [2.19, 1.26, 23.03], [-0.0, 2.53, 21.32]], "relaxed_positions_A": [[2.19, 1.25, 6.86], [2.19, 3.78, 8.24], [-0.0, 2.53, 10.33], [2.19, 1.27, 12.0], [0.0, 0.0, 13.79], [-0.01, 2.53, 15.63], [2.18, 1.27, 17.48], [2.19, 3.79, 19.25], [4.37, 0.01, 31.53], [2.18, 1.27, 29.86], [-0.0, 2.53, 27.23], [4.36, 0.01, 25.54], [2.23, 1.24, 23.09], [0.01, 2.52, 21.36]], "largest_force_eV_per_A": 0.021}, "notes_on_the_results": {"warnings": ["Bi has few states at its Fermi level, which its faces, strain or doping can therefore move, and it's calculated without spin–orbit coupling."]}, "run_times": ["structure search with the learned potential PET-MAD and D3 (14 atoms): 63 s on 16 vCPUs (AMD EPYC).", "r²SCAN+rVV10 relaxation of a slab in our DFT code, 5 runs (6 to 14 atoms): 11 to 30 s each on 16 vCPUs (AMD EPYC).", "r²SCAN+rVV10 single point of a slab in our DFT code, 5 runs (6 to 14 atoms): 13 to 54 s each on 16 vCPUs (AMD EPYC)."]}